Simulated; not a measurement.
{"title": "A matched pair for the selective deposition of ZrO₂: Zr(NMe₂)₄, with Hacac as the inhibitor, on TiN(100) and on ZrO₂", "precursor": "Zr(NMe₂)₄ [tetrakis(dimethylamido)zirconium]", "inhibitor": "Hacac [acetylacetone (enol)]", "co-reactant": "H₂O [water]", "series": ["Selective deposition: Zr(NMe₂)₄ [tetrakis(dimethylamido)zirconium], after each inhibitor, on two surfaces. The first is bare TiN(100), and the second is hydroxylated monoclinic ZrO₂(-111), with 4.5 bridging OH per nm²"], "method": "Plane-wave PAW DFT, on periodic slabs. Learned potentials quenched any glass and proposed the poses and paths, and r²SCAN+rVV10 refined the lowest, so it gives the structures, bond lengths and charges. The other functionals' energies are single points on those structures, with hybrids only where the slab has a gap. A lower pose or path may exist, and only a few sorts of first reaction were searched. On a layer those were up to three sorts at what is left of the surface, and one attack on the inhibitor.", "known_errors": "Such calculations failed our test of whether they predict a measured selectivity. A kinetic rule, which we fixed beforehand, turned their energies into a call of growth on one surface, on the other, or with no selectivity. It was right for 22 of 50 published cases (44%), where always saying “no selectivity” is right for 25. Of the 25 selective cases it got 6 and had 3 backwards, and it called 9 of the other 25 selective. Where all the functionals agreed it was right for 19 of 38. On 24 further cases it got 11, as does that same guess. This tests the slabs, the energies and that rule together, and says nothing of any one energy's accuracy. The simpler comparisons of rates that are given here weren't tested themselves, and neither they nor the methods' agreement should be read as a forecast of whether or where a film grows. Each surface is one small, ideal patch, which is taken to stay as it is. A rate is that of the most reactive site that was found, however scarce, so a face with few such sites can seem as reactive as one with many. Steps, grain boundaries, dirt, later reactions, the precursor's decomposition in the gas and the growth of nuclei are left out, so a ratio of first steps' rates isn't a film's selectivity. This method's transition states missed our check against measurements: r²SCAN+rVV10 put 18 of 19, mostly of small molecules on silicon and metals, lower against the gas than experiments do, and was off by 0.38 eV on average (76% of their mean size, or 3.7 decades in a rate at 250 °C), and rev-vdW-DF2 by 0.30 eV (59%). A second check judged r²SCAN+rVV10's mean errors by pass marks that we fixed beforehand. Its measurements are mostly of small molecules, and its desorptions mostly of weakly bound ones, near 200 K. The 55 free-energy barriers to desorption from metals were 22% off, mostly too high, which passes, but is no better than guessing one value for all (rev-vdW-DF2 was 30% off, mostly too low, and misses). Without Au and Ag r²SCAN+rVV10's error is 32%, which would miss. The 31 on bare oxides and graphite were 18% off, which passes (rev-vdW-DF2 was 29% off, and misses). The 20 prefactors of desorption were 1.5 decades off, mostly too high, which only just passes, but is no better than guessing one value for all. The 16 free-energy barriers to a first reaction on metals were 26% off, mostly too low, which misses (rev-vdW-DF2 was 26% off, mostly too low, and misses). The 14 free-energy barriers to a layer's decomposition on metals were 51% off, mostly too high, which misses, and is no better than guessing one value for all (rev-vdW-DF2 was 50% off, and misses). The worst was four times too high, in a perfect layer that left its fragments no free site, and 3 more layers gave no value. The 10 chances that a precursor reacts at a collision were 4.2 decades off, too high in 8, which misses, and is no better than guessing one value for all (rev-vdW-DF2 was 4.0 decades off, too high in 8, and misses). About half of those references are our estimates from the dose that saturates a face, whereas the calculation is for its best site. The 12 chances that H₂ or CH₄ reacts at a collision with a metal were 1.6 decades off, too high in 12, which passes (rev-vdW-DF2 was 1.0 decades off, too high in 10, and passes). The 43 full layers' densities were 27% off, which misses. On metals the outcome was right for 42 of 43 molecules that react on heating, and 18 of 27 that leave whole, which misses. Another 5 of its slowest cases hadn't ended. No rate was checked for a precursor of Mo, Ru or Hf, on a native oxide, or for any precursor on a layer. ", "definitions": "Energies are electronic ones, in eV, with no zero-point term. A binding energy, a top and a reaction energy count from the surface and the molecule apart, and are negative where they lie lower. A reaction's top is its highest saddle, or what stands in for one, and its products may lie higher still. Its barrier is that top above the whole molecule's bound state, as it's given. No barrier was searched between that state and the gas or a path's start, so the desorption barrier is taken as the binding's size. A reaction's values are those of the site where its path was followed, and its product may lie lower at another. A table of the fastest reaction's rates takes each method's own fastest at each temperature. But on a layer each reaction's way in from the gas was followed too, and gives the top where it's the harder step. A layer's loss counts from the intact layer, with any co-reactant apart. It's that of one of the better-held molecules, so a weaker one may go sooner, and the last ones later. A method that has no value for it is given r²SCAN+rVV10's in the fates. Those and the uptakes are a freshly dosed layer's, before any co-reactant. A star marks what is bound to the surface, and ·H a molecule or ligand that has taken up a hydrogen.", "rates": {"about": "Rates are by transition-state theory, from each named method's energies on r²SCAN+rVV10's structures, with a value for each temperature. The spread is the range of the methods' logarithms. rev-vdW-DF2 and optB88-vdW are close kin, so their agreement shows little. Gases are ideal, with their translation, rigid rotation, symmetry number and spin. Calculated vibrations are r²SCAN+rVV10's harmonic ones, of the whole molecule and of the surface's light atoms that it engages. A small imaginary one counts as real, and any under 50 cm⁻¹ is raised to that. Estimated vibrations come from a rule of ours, which turns a gas's rigid motions into soft vibrations and is fitted to calculated ones, so their prefactors are only typical ones. On 919 calculated states, most of them outside that fit, it misses the free energy's thermal part by 12% on average (about 13-fold in a rate at 280 °C), and by far more with bulky ligands, so it's shifted to match a like calculated state where there is one. For a bulky precursor that is bonded or reacting on an insulator's layer, that shift instead comes from fits of ours to how tightly its structure is held, made on about 4,000 calculated states. With each face left out in turn, they miss those states' thermal part by 5% on average (about threefold in a rate at 250 °C). They're less sure in the most crowded states, and at a top that is no saddle. On a conductor's layer the same fits are used, and are less sure, since they were made on insulators. They're corrected there by half of their mean miss on the clean face, for that precursor or else for others. Every site is taken to cover 0.2 nm², to match the calculated one, to ignore its neighbours and to trap each molecule that strikes it while it's empty. Desorption follows from that by detailed balance. “At once” marks a constant over kT/h, about 10¹³ s⁻¹, where this theory fails and no spread is given. A reaction's rate is how fast an unreacted site is converted for good, if that were its only reaction. A product can fall back until its by-product leaves, or until a further step uses it up, which is assumed to take a second. Only the time that a site spends unreacted is counted, so a rate can exceed that step's. A reaction with no barrier, whose product lies below the bound molecule, is taken straight from the gas, with no wait as that molecule, so its rate is an upper limit. A layer's group that leaves as a molecule counts as lost only once it's in the gas. An H atom that splits off an arriving molecule on a metal is assumed not to return. The rate includes the wait for a molecule, so it can't exceed the collisions, and methods that all reach that limit may still differ on the barrier. Tunnelling, other conformers and a weakly bound molecule's free gliding are left out, so the spread isn't the whole error. These are single steps on an ideal face, and not rates of growth.", "celsius": [150, 250, 350], "pressures_Pa": {"precursor": 10, "inhibitor": 100, "co-reactant": 100}}, "surfaces": {"TiN(100)": {"is": "bare TiN(100)", "work_function_eV": {"r²SCAN+rVV10": 2.79}}, "ZrO₂": {"is": "hydroxylated monoclinic ZrO₂(-111), with 4.5 bridging OH per nm²", "note": "Every OH bridges two Zr, whereas half of those on the like face of HfO₂ are terminal, so the two differ in their sites as well as their cation.", "slab's_band_edges_from_the_vacuum_eV": {"r²SCAN+rVV10": {"highest_filled": -6.52, "lowest_empty": -2.09}, "HSE06-D3(BJ)": {"highest_filled": -7.22, "lowest_empty": -1.67}}}}, "precursor_on_the_clean_surfaces": {"TiN(100)": {"cell": "1.16 nm², 104 atoms before the gas, 3×3 k-points and 510 eV", "whole_molecule": {"held_by": "1 bond between its Zr and the face's N and 3 bonds between its N and the face's Ti", "shortest_distances_Å": {"its Zr to the face's N": 2.33, "its N to the face's Ti": 2.27}, "its_most_stretched_bond": "Zr–N, by 8%", "bader_charge_of_the_bound_molecule_e": -0.29, "binding_energy_eV": {"r²SCAN+rVV10": -3.19, "rev-vdW-DF2": -2.66, "optB88-vdW": -2.96, "spread": "0.53 eV (17%)"}, "vibrations": "calculated", "desorption": {"log10_prefactor_per_second_at_250_C": 23.9, "log10_rate_constant_per_second": {"r²SCAN+rVV10": [-12.9, -5.8, -1.1], "rev-vdW-DF2": [-6.6, -0.8, 3.2], "optB88-vdW": [-10.1, -3.6, 0.8], "spread": [6.3, 5.0, 4.3]}}}, "fastest_reaction_by_r²SCAN+rVV10_at_250_C": {"equation": "Zr(NMe₂)₄ → C₈H₂₃N₄Zr* + H*, by C–H scission, on the face's metal atoms", "doubts": ["Some of these results are doubtful; see the notes after them."], "sort": "scission of one of its C–H bonds on the face's metal atoms", "lengths_at_its_top_Å": {"C–H, parting": 1.53}, "bader_charge_of_the_gas's_atoms_at_its_end_e": -1.2, "reaction_energy_eV": {"r²SCAN+rVV10": -3.23, "rev-vdW-DF2": -2.49, "optB88-vdW": -2.82, "spread": "0.74 eV (23%)"}, "vibrations": "calculated", "log10_prefactor_per_second_at_250_C": 12.3, "notes_on_the_results": {"doubts": ["By r²SCAN+rVV10 at 250 °C its H could return within a second, so its rate holds only if that H is carried off.", "On its path the molecule comes near its periodic image, so the values include that contact."]}}, "other_reactions": [{"equation": "Zr(NMe₂)₄ → Zr(NMe₂)₃* + NMe₂*", "doubts": ["Some of these results are doubtful; see the notes after them."], "r²SCAN+rVV10": {"reaction_energy_eV": -2.54}, "notes_on_the_results": {"doubts": ["At 250 °C its product mostly falls back.", "On its path the molecule comes near its periodic image, so the values include that contact."]}}, {"equation": "Zr(NMe₂)₄ → C₈H₂₃N₄Zr* + H*, by C–H scission, with the H going to the face's N", "r²SCAN+rVV10": {"reaction_energy_eV": -2.06}, "notes_on_the_results": {"doubts": ["At 250 °C its product mostly falls back."]}}]}, "ZrO₂": {"cell": "1.33 nm², 126 atoms before the gas, 1×1 k-points and 540 eV", "doubts": ["Some of these results are doubtful; see the notes after them."], "whole_molecule": {"held_by": "2 bonds between its Zr and the face's O, 2 bonds between its N and the face's Zr and 1 hydrogen bond between its N and the face's H", "shortest_distances_Å": {"its Zr to the face's O": 2.18, "its N to the face's Zr": 2.41}, "its_most_stretched_bond": "Zr–N, by 14%", "bader_charge_of_the_bound_molecule_e": 0.07, "binding_energy_eV": {"r²SCAN+rVV10": -3.07, "rev-vdW-DF2": -2.44, "optB88-vdW": -2.83, "HSE06-D3(BJ)": -3.25, "ωB97M-V": -3.32, "spread": "0.88 eV (29%)"}, "vibrations": "calculated", "desorption": {"log10_prefactor_per_second_at_250_C": 25.5, "log10_rate_constant_per_second": {"r²SCAN+rVV10": [-9.2, -2.6, 1.9], "rev-vdW-DF2": [-1.7, 3.5, 7.0], "optB88-vdW": [-6.4, -0.2, 3.9], "HSE06-D3(BJ)": [-11.4, -4.3, 0.5], "ωB97M-V": [-12.2, -5.0, -0.1], "spread": [10.5, 8.5, 7.1]}}}, "fastest_reaction_by_r²SCAN+rVV10_at_250_C": {"equation": "O–H* + Zr(NMe₂)₄ → O–Zr(NMe₂)₃* + HNMe₂", "doubts": ["Its top is the highest structure on the lowest way through all that DFT's search calculated, and may be no true saddle.", "Some of these results are doubtful; see the notes after them."], "sort": "exchange of its NMe₂ with the face's O–H", "lengths_at_its_top_Å": {"O–H, parting": 1.18, "H–N, forming": 1.37, "Zr–O, forming": 2.15}, "reaction_energy_with_the_by_product_in_the_gas_eV": {"r²SCAN+rVV10": -3.21, "rev-vdW-DF2": -2.76, "optB88-vdW": -3.01, "HSE06-D3(BJ)": -3.55, "ωB97M-V": -3.41, "spread": "0.79 eV (25%)"}, "desorption_barrier_of_the_by_product_eV": {"r²SCAN+rVV10": 0.7, "rev-vdW-DF2": 0.63, "optB88-vdW": 0.76, "HSE06-D3(BJ)": 0.72, "ωB97M-V": 0.69, "spread": "0.13 eV (19%)"}, "vibrations": "calculated", "log10_prefactor_per_second_at_250_C": 13.0, "notes_on_the_results": {"doubts": ["An approximate top stands in for its transition state, so its rate is rough."]}}, "other_reactions": [{"equation": "Zr(NMe₂)₄ → Zr(NMe₂)₃* + NMe₂*, with further changes of bonds", "doubts": ["Some of these results are doubtful; see the notes after them."], "r²SCAN+rVV10": {"reaction_energy_eV": -4.16}, "notes_on_the_results": {"doubts": ["Another proposed path, which might be lower, came to nothing in DFT.", "Bonds other than its own changed too, and the energies include that.", "A path with a saddle 0.12 eV lower was passed over, for its poorer product or its other stages."]}}], "notes_on_the_results": {"doubts": ["The face has rearranged under the bound molecule, in that 1 of its Zr–O bonds parted. The binding includes that, and no barrier to it was searched for."]}}}, "inhibitor_on_the_clean_surfaces": {"TiN(100)": {"cell": "1.16 nm², 104 atoms before the gas, 3×3 k-points and 540 eV", "whole_molecule": {"held_by": "2 bonds between its O and the face's Ti and 1 bond between its C and the face's Ti", "shortest_distances_Å": {"its O to the face's Ti": 1.99, "its C to the face's Ti": 2.27}, "its_most_stretched_bond": "C–O, by 14%", "bader_charge_of_the_bound_molecule_e": -1.17, "binding_energy_eV": {"r²SCAN+rVV10": -2.19, "rev-vdW-DF2": -1.7, "optB88-vdW": -1.95, "spread": "0.49 eV (22%)"}, "vibrations": "calculated", "desorption": {"log10_prefactor_per_second_at_250_C": 19.9, "log10_rate_constant_per_second": {"r²SCAN+rVV10": [-0.6, 2.7], "rev-vdW-DF2": [0.3, 4.1, 6.6], "optB88-vdW": [-2.6, 1.8, 4.7]}}}, "fastest_reaction_by_r²SCAN+rVV10_at_250_C": {"equation": "Hacac → acac* + H*, by O–H scission, with the H going to the face's N", "doubts": ["Some of these results are doubtful; see the notes after them."], "sort": "scission of its O–H bond at the face's N", "lengths_at_its_top_Å": {"O–H, parting": 1.14, "H–N, forming": 1.37}, "bader_charge_of_the_gas's_atoms_at_its_end_e": -0.5, "reaction_energy_eV": {"r²SCAN+rVV10": -1.64, "rev-vdW-DF2": -1.25, "optB88-vdW": -1.45, "spread": "0.39 eV (24%)"}, "vibrations": "calculated", "log10_prefactor_per_second_at_250_C": 14.4, "notes_on_the_results": {"doubts": ["By r²SCAN+rVV10 at 250 °C its H could return within a second, so its rate holds only if that H is carried off."]}}, "other_reactions": [{"equation": "Hacac → C₅H₇O₂* + H*, by C–H scission, with the H going to the face's N", "r²SCAN+rVV10": {"reaction_energy_eV": -1.25}, "notes_on_the_results": {"doubts": ["At 250 °C its product mostly falls back."]}}]}, "ZrO₂": {"cell": "1.33 nm², 126 atoms before the gas, 1×1 k-points and 540 eV", "whole_molecule": {"held_by": "2 bonds between its O and the face's Zr and 1 hydrogen bond between its H and the face's O", "shortest_distances_Å": {"its O to the face's Zr": 2.39, "its H to the face's O": 2.17}, "bader_charge_of_the_bound_molecule_e": 0.01, "binding_energy_eV": {"r²SCAN+rVV10": -1.27, "rev-vdW-DF2": -1.02, "optB88-vdW": -1.22, "HSE06-D3(BJ)": -1.25, "ωB97M-V": -1.34, "spread": "0.32 eV (25%)"}, "vibrations": "calculated", "desorption": {"log10_prefactor_per_second_at_250_C": 18.5, "log10_rate_constant_per_second": {"r²SCAN+rVV10": [4.6, 7.2, 9.0], "rev-vdW-DF2": [7.6, 9.7, 11.1], "optB88-vdW": [7.7, 9.4], "HSE06-D3(BJ)": [4.8, 7.4, 9.2], "ωB97M-V": [3.7, 6.6, 8.5]}}}, "fastest_reaction_by_r²SCAN+rVV10_at_250_C": {"equation": "OH* + Hacac → acac* + H₂O (one of its paths)", "sort": "condensation of its O–H with the face's O–H group", "lengths_at_its_top_Å": {"O–H, parting": 0.99, "H–O, forming": 2.07, "Zr–O, forming": 2.38}, "reaction_energy_with_the_by_product_in_the_gas_eV": {"r²SCAN+rVV10": -0.67, "rev-vdW-DF2": -0.53, "optB88-vdW": -0.72, "HSE06-D3(BJ)": -0.85, "ωB97M-V": -0.82, "spread": "0.32 eV (48%)"}, "desorption_barrier_of_the_by_product_eV": {"r²SCAN+rVV10": 0.63, "rev-vdW-DF2": 0.58, "optB88-vdW": 0.6, "HSE06-D3(BJ)": 0.59, "ωB97M-V": 0.53, "spread": "0.10 eV (16%)"}, "vibrations": "calculated and estimated", "log10_prefactor_per_second_at_250_C": 13.4}, "other_reactions": [{"equation": "Hacac → acac* + H*, by O–H scission", "doubts": ["Some of these results are doubtful; see the notes after them."], "r²SCAN+rVV10": {"reaction_energy_eV": -1.81}, "notes_on_the_results": {"doubts": ["At 250 °C its product mostly falls back.", "Its top is a saddle that a separate search of ours found, and wasn't converged again here."]}}, {"equation": "OH* + Hacac → acac* + H₂O (one of its paths)", "r²SCAN+rVV10": {"reaction_energy_with_the_by_product_in_the_gas_eV": -0.37}, "notes_on_the_results": {"doubts": ["No barrier was found."]}}]}}, "inhibitor_layers": {"TiN(100)": {"form": "a layer of C₅H₇O₂ from Hacac, held by O–Ti bonds (Hacac → C₅H₇O₂* + ½ H₂)", "doubts": ["Some of these results are doubtful; see the notes after them."], "molecules_in_the_cell": 6, "molecules_per_nm2": 3.4, "height_Å": 5.0, "bonds_to_the_face": {"O–Ti": {"for_each_molecule": 2.0, "mean_Å": 1.98}}, "share_of_the_face_hidden_from_above": 0.95, "widest_opening_from_above_Å": 0.7, "widest_opening_with_one_missing_Å": 2.2, "energy_of_adding_the_first_eV": {"r²SCAN+rVV10": -2.22, "rev-vdW-DF2": -1.87, "optB88-vdW": -2.12, "spread": "0.35 eV (16%)"}, "loss_by_H₂O": {"equation": "C₅H₇O₂* + H₂O → Hacac + OH*", "reaction_energy_with_the_by_product_in_the_gas_eV": {"r²SCAN+rVV10": 0.96, "rev-vdW-DF2": 0.7, "optB88-vdW": 0.96, "spread": "0.26 eV (27%)"}, "vibrations": "calculated", "log10_rate_per_molecule_per_second": {"r²SCAN+rVV10": [-4.0, -0.4, 1.0], "rev-vdW-DF2": [0.4, 2.0, 2.4], "optB88-vdW": [-2.9, -0.4, 1.0], "spread": [2.4, 1.4]}, "notes_on_the_results": {"doubts": ["Its energy rises all the way to its products, with no transition state."]}}, "notes_on_the_results": {"doubts": ["The program warned of the cell with 3 molecules (density in vacuum).", "The program warned of the cell with 4 molecules (density in vacuum).", "The program warned of the cell with 5 molecules (density in vacuum).", "The program warned of the cell with 7 molecules (density in vacuum).", "The program warned of the layer with a hole (density in vacuum)."]}}, "ZrO₂": {"form": "a layer of C₅H₇O₂ from Hacac, held by O–Zr bonds, in place of some of the face's OH (Hacac + OH* → C₅H₇O₂* + H₂O)", "molecules_in_the_cell": 4, "molecules_per_nm2": 3.0, "height_Å": 4.0, "bonds_to_the_face": {"O–Zr": {"for_each_molecule": 2.2, "mean_Å": 2.23}}, "share_of_the_face_hidden_from_above": 0.89, "widest_opening_from_above_Å": 1.4, "widest_opening_with_one_missing_Å": 3.7, "face's_protons_left_in_the_cell": {"O–H": 2}, "energy_of_adding_the_first_eV": {"r²SCAN+rVV10": -0.98, "rev-vdW-DF2": -0.8, "optB88-vdW": -0.98, "HSE06-D3(BJ)": -1.09, "ωB97M-V": -1.12, "spread": "0.32 eV (33%)"}, "loss_by_heat": {"equation": "C₅H₇O₂* + H* → Hacac", "doubts": ["The step C₅H₇O₂* + H* → Hacac uses up a cell's 2 remaining acidic H, so by itself it can take at most 2 of its 4 molecules, and only thins the layer.", "Some of these results are doubtful; see the notes after them."], "reaction_energy_with_the_by_product_in_the_gas_eV": {"r²SCAN+rVV10": 2.38, "rev-vdW-DF2": 1.96, "optB88-vdW": 2.29, "HSE06-D3(BJ)": 2.32, "ωB97M-V": 2.67, "spread": "0.71 eV (30%)"}, "vibrations": "calculated and estimated", "log10_rate_per_molecule_per_second": {"rev-vdW-DF2": [-16.5, -10.8, -6.9], "optB88-vdW": [-18.6, -12.5, -8.3], "HSE06-D3(BJ)": [-19.6, -13.3, -9.0], "ωB97M-V": [-23.3, -16.3, -11.5]}, "notes_on_the_results": {"doubts": ["A constrained structure stands in for its transition state, so its rate is rough.", "The layer is crowded, in that its weakest molecule gains 0.6 eV less than a lone one in r²SCAN+rVV10. Any one molecule's loss can relieve that, so a fast loss may only thin the layer."]}}, "loss_by_H₂O": {"equation": "C₅H₇O₂* + H₂O → Hacac + OH*", "doubts": ["Some of these results are doubtful; see the notes after them."], "reaction_energy_with_the_by_product_in_the_gas_eV": {"r²SCAN+rVV10": 0.95, "rev-vdW-DF2": 0.74, "optB88-vdW": 1.0, "HSE06-D3(BJ)": 0.99, "ωB97M-V": 1.18, "spread": "0.44 eV (46%)"}, "vibrations": "calculated", "log10_rate_per_molecule_per_second": {"r²SCAN+rVV10": [-7.4, -5.8, -4.7], "rev-vdW-DF2": [-8.0, -6.3], "optB88-vdW": [-7.6, -5.9, -4.7], "HSE06-D3(BJ)": [-9.5, -7.5, -6.1], "ωB97M-V": [-8.5, -6.7]}, "notes_on_the_results": {"doubts": ["The layer is crowded, in that its weakest molecule gains 0.6 eV less than a lone one in r²SCAN+rVV10. Any one molecule's loss can relieve that, so a fast loss may only thin the layer."]}}}}, "precursor_on_a_full_layer": {"TiN(100)": {"not_searched": ["The clean face's reaction Zr(NMe₂)₄ → C₈H₂₃N₄Zr* + H*, by C–H scission, with the H going to the face's N wasn't searched here.", "The clean face's reaction Zr(NMe₂)₄ → Zr(NMe₂)₃* + NMe₂* wasn't searched here.", "The products of scission of one of its C–H bonds on the face's metal atoms didn't keep their bonds as DFT relaxed them."], "whole_molecule": {"held_by": "no bond or hydrogen bond, going by distances", "shortest_distances_Å": {"its Zr to an inhibitor's H": 3.28}, "height_of_its_Zr_above_the_undisturbed_layer's_highest_heavy_atom_Å": 3.8, "bader_charge_of_the_bound_molecule_e": 0.01, "binding_energy_eV": {"r²SCAN+rVV10": -0.71, "rev-vdW-DF2": -0.6, "optB88-vdW": -0.9, "spread": "0.30 eV (42%)"}, "vibrations": "estimated", "desorption": {"log10_rate_constant_per_second": {"r²SCAN+rVV10": [11.9, "at once", "at once"], "rev-vdW-DF2": ["at once", "at once", "at once"], "optB88-vdW": [9.5, 11.4, 12.6]}}}}}, "precursor_on_a_layer_with_one_molecule_missing": {"TiN(100)": {"not_searched": ["The clean face's reaction Zr(NMe₂)₄ → C₈H₂₃N₄Zr* + H*, by C–H scission, with the H going to the face's N wasn't searched here.", "The clean face's reaction Zr(NMe₂)₄ → Zr(NMe₂)₃* + NMe₂* wasn't searched here.", "The products of scission of one of its C–H bonds on the face's metal atoms didn't keep their bonds as DFT relaxed them."], "whole_molecule": {"held_by": "no bond or hydrogen bond, going by distances", "shortest_distances_Å": {"its H to the face's Ti": 2.4}, "height_of_its_Zr_above_the_undisturbed_layer's_highest_heavy_atom_Å": 1.8, "bader_charge_of_the_bound_molecule_e": 0.02, "binding_energy_eV": {"r²SCAN+rVV10": -0.78, "rev-vdW-DF2": -0.48, "optB88-vdW": -0.9, "spread": "0.42 eV (54%)"}, "vibrations": "estimated", "desorption": {"log10_prefactor_per_second_at_250_C": 19.0, "log10_rate_constant_per_second": {"r²SCAN+rVV10": [11.0, 12.5, "at once"], "rev-vdW-DF2": ["at once", "at once", "at once"], "optB88-vdW": [9.6, 11.4, 12.6]}}}}}, "comparison": {"about": "These are calculated steps on ideal slabs, and no forecast of whether or where a film grows, even where the methods agree. A rule that we built on such steps called 22 of 50 published cases of selective deposition rightly (44%), where always saying “no selectivity” gets 25. What follows comes from the same states as the rates above. The precursor's uptake is how often an empty site gains it for at least a second. Where the bound molecule stays that long, every collision is assumed to count, less any that a calculated saddle before that state turns back. Otherwise it's the collisions times the chance of its likeliest reaction that leaves its central atom there. It has a range where a product can fall back or carry that atom off, or where the whole molecule, if it ignored its neighbours, would fill most sites but leaves within a second, as the further step that uses that state up takes a second or no time. Where r²SCAN+rVV10 has a by-product leave within that second, its calculated exit is the further step, and gives no range. By our own criterion the inhibitor stays where a lone molecule takes the layer's form within 100 s at 100 Pa, and then can't return to the gas within a second. A form that loses an H to a metal, or an acidic one to a bare metallic nitride's N or a metal's adsorbed O (whose hop to the metal is assumed), stays instead unless it's over 0.2 eV uphill in free energy, with that H adsorbed or gone as H₂ at 0.1 Pa, and always where we lack the H's energy. The layer is then taken to be complete, unless heat removes one of its molecules, or takes one over the top of a scission on a metal (other than a β hydrogen's), within a second, which may only thin it, and the precursor then has no rate. Nor has it where a form that wouldn't last crosses such a top, or loses one of two fragments other than H, sooner than it returns to the gas. Otherwise, where no form stays the surface is taken to be clean, though a few molecules may still break there, and where only another form does, whose layer wasn't calculated, the precursor has no rate. A layer is full by our own cut-off on what a further molecule gains, and a missing molecule's site is as it was before the inhibitor came. Further bonds, cross-links and reactions of a molecule's leftover ligands are left out, and only a few sorts of loss were searched. A form that has given off a by-product is assumed not to return, though on a hydroxylated oxide it might, by taking a neighbouring OH's proton.", "the_inhibitor's_fate": {"TiN(100)": {"note": "These leave out its decomposition, which has no calculated rate.", "r²SCAN+rVV10": ["stays unless it decomposes", "stays unless it decomposes", "stays unless it decomposes"], "rev-vdW-DF2": ["stays unless it decomposes", "stays unless it decomposes", "stays unless it decomposes"], "optB88-vdW": ["stays unless it decomposes", "stays unless it decomposes", "stays unless it decomposes"]}, "ZrO₂": {"r²SCAN+rVV10": ["stays", "stays", "stays"], "rev-vdW-DF2": ["stays", "stays", "stays"], "optB88-vdW": ["stays", "stays", "stays"], "HSE06-D3(BJ)": ["stays", "stays", "stays"], "ωB97M-V": ["stays", "stays", "stays"]}}, "log10_of_the_precursor's_uptake_on_TiN(100)_over_that_on_ZrO₂": {"without the inhibitor": {"r²SCAN+rVV10": [0.0, 0.0, 0.0], "rev-vdW-DF2": [0.0, 0.0, 0.0], "optB88-vdW": [0.0, 0.0, 0.0], "spread": [0.0, 0.0, 0.0]}}, "at_250_C": {"the inhibitor": "By r²SCAN+rVV10, on TiN(100) the inhibitor stays unless it decomposes, and on ZrO₂ it stays. On TiN(100) the layer's form lasts only if the H that it loses is carried off. On TiN(100) H₂O removes a better-held molecule of the layer in about 10^0 s (C₅H₇O₂* + H₂O → Hacac + OH*, +1.0 eV). What that leaves can differ from the calculated gap. On TiN(100) no rate is given for the layer's loss by heat. The film's own surface is like ZrO₂, so in this model further doses of the inhibitor would fare on the film as they do there.", "without the inhibitor": "By r²SCAN+rVV10, on TiN(100) the precursor binds by 3.2 eV and stays, and is assumed to be taken up at every collision, which is an upper limit, as any barrier on its way in is left out. On ZrO₂ the precursor binds by 3.1 eV and stays, and is assumed to be taken up at every collision, which is an upper limit, as any barrier on its way in is left out. On ZrO₂ the face has to rearrange to reach its bound state. Its calculated uptake is within tenfold on the two by all 3 methods. It's over 1 s⁻¹ on both by all 3 methods."}}, "run_times": {"about": "Measured hours of all the calculations that this pair draws on, most of which other records share. A card is a GPU.", "programs": ["dft", "dft", "PET-MAD-S 1.6.0", "dft-python", "simple-dftd3 1.7"], "r²SCAN+rVV10": {"core_hours": 2216.29}, "rev-vdW-DF2": {"core_hours": 123.6}, "optB88-vdW": {"core_hours": 150.17}, "HSE06-D3(BJ)": {"core_hours": 132.92, "card_hours": 0.16}, "ωB97M-V": {"core_hours": 361.97, "card_hours": 0.37}, "searches, and other runs": {"core_hours": 1266.81, "card_hours": 0.34}}}